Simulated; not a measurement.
{"series": "Core levels after adsorption of HBr on hydroxylated crystalline oxides", "what_changes": "the oxide", "about": "These values are gathered from the members' own records, and the series may have further members that aren't given here. A pair of members is compared in the methods that have both. The methods disagree on it if two put it in opposite orders, each by more than any stated margin, and it's otherwise too close to tell if one is within that margin. Signs are counted likewise. A percentage is null where the mean size is within the margin. Agreement between methods doesn't show that they're right.", "quantities": [{"quantity": "Br 3d5/2 binding energy from the clean face's vacuum level, in eV", "methods_and_checks": ["Plane-wave PAW DFT in VASP 6.6.1, as the difference of total energies with and without a core hole, corrected on a surface for the hole's periodic images. Each functional takes the same structure, which r²SCAN+rVV10 in our DFT code relaxed, mostly from a learned potential's proposal. Each element's binding energies are tied to one measured line, so the functionals' agreement on their size shows little, and it's their changes between members that test them. The runs have a frozen core, and on our test molecules r²SCAN's 2p shifts of Al, Si, P and S were on average 6 to 7% larger than all-electron PySCF's, by up to 0.6 eV, and some metals' were off by as large a share or more. A small shift whose initial- and final-state parts nearly cancel can be off by a larger one. A member with unlike atoms of an element gives the sort that its note names. Unless the quantity names an element, that atom can be of another element from one member to the next, as the one that binds comes first. Outside metals each face has its own zero, its vacuum level, so a change of binding energy between faces includes that of their potentials, and spectra wouldn't show it as it stands. Members can differ in their site and coverage, and their own records have the known errors."], "members": [{"member": "hydroxylated monoclinic ZrO₂(-111), with 4.5 bridging OH per nm²", "note": "3d5/2 of Br in HBr, bonded to H, and to Zr of the surface; its sort is unchecked against measurements", "r²SCAN": 76.39, "HSE06": 76.42, "PBEsol": 76.29}, {"member": "hydroxylated monoclinic HfO₂(-111), with 2.3 terminal OH and 2.3 bridging OH per nm²", "note": "3d5/2 of Br in HBr, bonded to H, and to Hf of the surface; its sort is unchecked against measurements", "r²SCAN": 75.03, "HSE06": 75.06, "PBEsol": 74.98}], "agreement": {"margin": 0.1, "all methods": {"on_each_member's_sign": {"agree": 2, "disagree": 0}, "on_each_pair's_order": {"agree": 1, "disagree": 0}}, "HSE06 against r²SCAN": {"on_each_member's_sign": {"agree": 2, "disagree": 0}, "on_each_pair's_order": {"agree": 1, "disagree": 0}, "mean_difference": 0.03, "mean_absolute_difference_as_percent_of_the_mean_size": 0.0, "mean_absolute_difference_in_changes_between_members_as_percent_of_their_mean_size": 0.0}, "PBEsol against r²SCAN": {"on_each_member's_sign": {"agree": 2, "disagree": 0}, "on_each_pair's_order": {"agree": 1, "disagree": 0}, "mean_difference": -0.075, "mean_absolute_difference_as_percent_of_the_mean_size": 0.1, "mean_absolute_difference_in_changes_between_members_as_percent_of_their_mean_size": 3.7}}}, {"quantity": "shift from free HBr's Br bonded to H, in eV", "methods_and_checks": ["Plane-wave PAW DFT in VASP 6.6.1, as the difference of total energies with and without a core hole, corrected on a surface for the hole's periodic images. Each functional takes the same structure, which r²SCAN+rVV10 in our DFT code relaxed, mostly from a learned potential's proposal. Each element's binding energies are tied to one measured line, so the functionals' agreement on their size shows little, and it's their changes between members that test them. The runs have a frozen core, and on our test molecules r²SCAN's 2p shifts of Al, Si, P and S were on average 6 to 7% larger than all-electron PySCF's, by up to 0.6 eV, and some metals' were off by as large a share or more. A small shift whose initial- and final-state parts nearly cancel can be off by a larger one. A member with unlike atoms of an element gives the sort that its note names. Unless the quantity names an element, that atom can be of another element from one member to the next, as the one that binds comes first. Outside metals each face has its own zero, its vacuum level, so a change of binding energy between faces includes that of their potentials, and spectra wouldn't show it as it stands. Members can differ in their site and coverage, and their own records have the known errors."], "members": [{"member": "hydroxylated monoclinic ZrO₂(-111), with 4.5 bridging OH per nm²", "note": "3d5/2 of Br in HBr, bonded to H, and to Zr of the surface; counted from free HBr's Br bonded to H; its sort is unchecked against measurements", "r²SCAN": -0.97, "HSE06": -0.94, "PBEsol": -1.07}, {"member": "hydroxylated monoclinic HfO₂(-111), with 2.3 terminal OH and 2.3 bridging OH per nm²", "note": "3d5/2 of Br in HBr, bonded to H, and to Hf of the surface; counted from free HBr's Br bonded to H; its sort is unchecked against measurements", "r²SCAN": -2.33, "HSE06": -2.29, "PBEsol": -2.38}], "agreement": {"margin": 0.1, "all methods": {"on_each_member's_sign": {"agree": 2, "disagree": 0}, "on_each_pair's_order": {"agree": 1, "disagree": 0}}, "HSE06 against r²SCAN": {"on_each_member's_sign": {"agree": 2, "disagree": 0}, "on_each_pair's_order": {"agree": 1, "disagree": 0}, "mean_difference": 0.035, "mean_absolute_difference_as_percent_of_the_mean_size": 2.1, "mean_absolute_difference_in_changes_between_members_as_percent_of_their_mean_size": 0.7}, "PBEsol against r²SCAN": {"on_each_member's_sign": {"agree": 2, "disagree": 0}, "on_each_pair's_order": {"agree": 1, "disagree": 0}, "mean_difference": -0.075, "mean_absolute_difference_as_percent_of_the_mean_size": 4.5, "mean_absolute_difference_in_changes_between_members_as_percent_of_their_mean_size": 3.7}}}, {"quantity": "shift from the substrate's own line, of a surface atom that the species has changed, in eV", "methods_and_checks": ["Plane-wave PAW DFT in VASP 6.6.1, as the difference of total energies with and without a core hole, corrected on a surface for the hole's periodic images. Each functional takes the same structure, which r²SCAN+rVV10 in our DFT code relaxed, mostly from a learned potential's proposal. Each element's binding energies are tied to one measured line, so the functionals' agreement on their size shows little, and it's their changes between members that test them. The runs have a frozen core, and on our test molecules r²SCAN's 2p shifts of Al, Si, P and S were on average 6 to 7% larger than all-electron PySCF's, by up to 0.6 eV, and some metals' were off by as large a share or more. A small shift whose initial- and final-state parts nearly cancel can be off by a larger one. A member with unlike atoms of an element gives the sort that its note names. Unless the quantity names an element, that atom can be of another element from one member to the next, as the one that binds comes first. Outside metals each face has its own zero, its vacuum level, so a change of binding energy between faces includes that of their potentials, and spectra wouldn't show it as it stands. Members can differ in their site and coverage, and their own records have the known errors."], "members": [{"member": "hydroxylated monoclinic ZrO₂(-111), with 4.5 bridging OH per nm²", "note": "3d5/2 of surface Zr bonded to 6 O, and to Br of the species; its sort is unchecked against measurements", "r²SCAN": -0.22, "HSE06": -0.23, "PBEsol": -0.2}, {"member": "hydroxylated monoclinic HfO₂(-111), with 2.3 terminal OH and 2.3 bridging OH per nm²", "note": "4f7/2 of surface Hf bonded to 6 O, and to Br of the species; its sort is unchecked against measurements", "r²SCAN": 0.2, "HSE06": 0.22, "PBEsol": 0.19}], "agreement": {"margin": 0.1, "all methods": {"on_each_member's_sign": {"agree": 2, "disagree": 0}, "on_each_pair's_order": {"agree": 1, "disagree": 0}}, "HSE06 against r²SCAN": {"on_each_member's_sign": {"agree": 2, "disagree": 0}, "on_each_pair's_order": {"agree": 1, "disagree": 0}, "mean_difference": 0.005, "mean_absolute_difference_as_percent_of_the_mean_size": 7.1, "mean_absolute_difference_in_changes_between_members_as_percent_of_their_mean_size": 7.1}, "PBEsol against r²SCAN": {"on_each_member's_sign": {"agree": 2, "disagree": 0}, "on_each_pair's_order": {"agree": 1, "disagree": 0}, "mean_difference": 0.005, "mean_absolute_difference_as_percent_of_the_mean_size": 7.1, "mean_absolute_difference_in_changes_between_members_as_percent_of_their_mean_size": 7.1}}}]}